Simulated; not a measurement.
{"formula": "SmMo6S8", "space_group": "R-3", "property": "orbital make-up of the electronic states", "method": {"name": "r²SCAN, with Löwdin's projections of the states", "program": "our DFT code", "known_error": "In our tests on 61 crystals, our DFT code and VASP agreed within 0.05 eV on a centre and 1 point on a share nine times in ten, but another choice of orbitals often changes a share by 10 to 60% of itself, and typically moves a centre by 0.1 eV, or by 0.3 for an early metal's d and 0.7 for a metal's p."}, "notes": ["Our DFT code projects the states on free atoms' orbitals, made orthogonal by Löwdin's method, and our own script averages over energy, so counts and shares are approximate.", "A shell's centre is the mean energy of the middle 80% of its filled states, over all its element's atoms, and its marks are the means around their 10% and 90% points. Its count includes its share of the bonds, so a formally empty shell has one too.", "Energies are from the Fermi level, and states are counted down to −17 eV. A shell may have gaps between its marks, so its centre is a mean and needn't be a level. Weight in a distant band can pull a mark far out, and the centre too.", "Densities of states are of both spins, and are converged to about 5%, except beside narrow peaks and in dips. Those at the Fermi level are averaged over about 0.1 eV, so beside a steep edge they take in its tail.", "The rest of the states lies in shells that aren't named, such as most elements' outer s, or in no orbital, as between the atoms. Most metals' empty p shells aren't projected on, so their neighbours' counts and shares take in part of that weight.", "The d shell of Sm is wide enough to take in part of the neighbours' states, so its weight in the filled states and at the Fermi level can be too high.", "The remaining notes are on the crystal's structure and ground state.", "Sm is calculated as trivalent, with its 4f electrons held in the core, so their moment and levels are left out. Its PAW file is pslibrary's, regenerated with an added f projector that was set by agreement with VASP."], "values": {"filled_shells": {"Sm 5d": {"electrons_per_atom": 1.7, "centre_eV": null, "lower_mark_eV": null, "upper_mark_eV": -0.7}, "Mo 4d": {"electrons_per_atom": 5.2, "centre_eV": -2.63, "lower_mark_eV": -6.9, "upper_mark_eV": -0.5}, "S 3p": {"electrons_per_atom": 4.5, "centre_eV": -3.93, "lower_mark_eV": -5.9, "upper_mark_eV": -1.6}}, "states_at_the_fermi_level_per_eV_per_atom": 0.38, "mean_states_per_eV_per_atom_in_ranges_from_the_fermi_level": {"−1.5 to 0 eV": 0.74, "−0.3 to 0 eV": 0.61, "0 to 0.3 eV": 0.22, "0 to 1.5 eV": 0.11}, "shares_at_the_fermi_level_percent": {"Mo 4d": 68, "S 3p": 25, "Sm 5d": 3, "the rest": 4}, "states_at_the_fermi_level_per_eV_per_atom_of_its_element": {"Sm 5d": 0.15, "Mo 4d": 0.66, "S 3p": 0.18}}, "structure": {"cell": {"a": 9.147, "c": 11.426}, "sites": [["Sm", "3a", 0, 0, 0], ["Mo", "18f", 0.0168, 0.1749, 0.4033], ["S", "6c", 0, 0, 0.2412], ["S", "18f", 0.0001, 0.6232, 0.7492]], "relaxed_in": "r²SCAN", "starting_structure": "a calculated one from the Materials Project"}, "ground_state": {"method": "r²SCAN", "program": "our DFT code", "energy_above_hull_meV_per_atom": 0, "magnetic_order_without_4f_moments": "none"}, "notes_on_the_results": {"notes": ["Part of Sm 5d lies far down, among the s bands, which pull its lower mark down to −12.2 eV, and can pull its centre too, which comes out at −4.47 eV, so neither is given as a value.", "Within 1.5 eV of the Fermi level the density of states, per eV and atom and averaged over about 0.1 eV, is highest (0.94) at −0.65 eV. It stays above half of that from −1.53 to −0.43 eV, which reaches beyond those 1.5 eV. Unaveraged, it is under 0.002, as in a gap or a very light band, from about +0.23 to +1.23 eV.", "The remaining notes are on the crystal's structure and ground state.", "The ground state's Fermi level lies about 0.2 eV below a gap of about 1.0 eV, with 1 hole between them for every 15 atoms."]}, "run_times": {"this_property": ["Our DFT code, r²SCAN single point with density of states (15 atoms, 6×6×6 k-mesh, 10×10×10 k-mesh for the density of states): 30 s on 16 vCPUs (AMD EPYC)."]}}